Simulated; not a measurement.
{"formula": "NiCoP4O12", "space_group": "C2/c", "property": "electric field gradients and quadrupole couplings", "method": {"name": "r²SCAN+U (U = 2.4 eV on Ni and 2.3 eV on Co)", "program": "our DFT code", "known_error": "In our tests on 74 crystals, none a known magnet or with a U, 83 quadrupole couplings lay typically 10% from the measured ones, but small ones can be far off, and in four salts with nearly degenerate d orbitals Fe's Mössbauer splittings were mostly 1.6 to 3 times too large."}, "notes": ["The gradients are for atoms at rest. Vzz is the tensor's principal value of largest size. A coupling is the size of eQVzz/h, for the isotope's tabulated quadrupole moment Q (Stone, IAEA, INDC(NDS)-0833, 2021). A site's number counts its element's sites in the structure's order.", "The gradient at Ni is less sure than the known error says. In our repeats of gradients over 0.3 × 10²¹ V/m² that passed our other checks, our DFT code's and VASP's sizes differed by over a quarter at 17 of 48 sites of Ni and 12 of 44 of Ir, against 4% of all others.", "The gradients are those of the magnetic state, whose order, uneven filling of the orbitals or slight distortion can give a site a gradient or an asymmetry that the structure's symmetry forbids. Where it makes a site's atoms differ, the largest is given. An NQR line leaves out the hyperfine field of that order, which would split it.", "The remaining notes are on the crystal's structure and ground state.", "In our tests on oxides, the gap in r²SCAN with a U missed measured ones by 0.5 eV on average, and was about as often too wide as too narrow.", "r²SCAN+U can choose the wrong magnetic order, or give one to a crystal that really has none."], "caution": "The crystal's structure or ground state is in some doubt; see the notes after the results.", "structure": {"cell": {"a": 11.72, "b": 8.29, "c": 9.875, "beta": 118.26}, "sites": [["Ni", "4c", 0.25, 0.25, 0], ["Co", "4e", 0, 0.5549, 0.25], ["P", "8f", 0.0092, 0.2365, 0.4761], ["P", "8f", 0.1962, 0.0074, 0.697], ["O", "8f", 0.0346, 0.3802, 0.4079], ["O", "8f", 0.0503, 0.2547, 0.9181], ["O", "8f", 0.0766, 0.1105, 0.1561], ["O", "8f", 0.1424, 0.1409, 0.5646], ["O", "8f", 0.2025, 0.4162, 0.8249], ["O", "8f", 0.2343, 0.0773, 0.8491]], "relaxed_in": "r²SCAN+U (U = 2.4 eV on Ni and 2.3 eV on Co)", "starting_structure": "a calculated one from the Alexandria database"}, "values": {"sites": {"Ni": {"Vzz_1e21_V_per_m2": -2.39, "asymmetry": 0.42, "isotope": "61Ni", "quadrupole_coupling_size_MHz": 9.35, "highest_NQR_line_MHz": 4.81}, "Co": {"Vzz_1e21_V_per_m2": 8.9, "asymmetry": 0.36, "Vzz_axis": "at 55° to its shortest bond (to O)", "isotope": "59Co", "quadrupole_coupling_size_MHz": 90.4, "highest_NQR_line_MHz": 19.1}, "P1": {"Vzz_1e21_V_per_m2": -7.06, "asymmetry": 0.57}, "P2": {"Vzz_1e21_V_per_m2": -6.99, "asymmetry": 0.67}, "O1": {"Vzz_1e21_V_per_m2": 9.81, "asymmetry": 0.07, "isotope": "17O", "quadrupole_coupling_size_MHz": 6.07, "highest_NQR_line_MHz": 1.82}, "O2": {"Vzz_1e21_V_per_m2": 8.69, "asymmetry": 0.63, "isotope": "17O", "quadrupole_coupling_size_MHz": 5.38, "highest_NQR_line_MHz": 1.51}, "O3": {"Vzz_1e21_V_per_m2": 14.0, "asymmetry": 0.24, "isotope": "17O", "quadrupole_coupling_size_MHz": 8.69, "highest_NQR_line_MHz": 2.58}, "O4": {"Vzz_1e21_V_per_m2": 13.7, "asymmetry": 0.35, "isotope": "17O", "quadrupole_coupling_size_MHz": 8.5, "highest_NQR_line_MHz": 2.49}, "O5": {"Vzz_1e21_V_per_m2": 9.12, "asymmetry": 0.66, "isotope": "17O", "quadrupole_coupling_size_MHz": 5.65, "highest_NQR_line_MHz": 1.58}, "O6": {"Vzz_1e21_V_per_m2": 9.87, "asymmetry": 0.07, "isotope": "17O", "quadrupole_coupling_size_MHz": 6.11, "highest_NQR_line_MHz": 1.83}}}, "ground_state": {"method": "r²SCAN+U", "program": "our DFT code", "energy_above_hull_meV_per_atom": 0, "magnetic_order": "antiferromagnetic"}, "notes_on_the_results": {"notes": ["By Löwdin's projections, Co's d orbitals hold 7.18 electrons, and dxy + dx²−y² − (dxz + dyz)/2 − dz² is +0.31, with z along the axis of Vzz. These counts move charge from anions to cations, so they compare only between sites with like neighbours, and to about 0.03 electron. A positive imbalance makes Vzz more positive, but uneven p orbitals, which aren't counted, often outweigh it.", "The remaining notes are on the crystal's structure and ground state.", "The electrons with a U may settle in several states, and this is the lowest that a search found in this cell."]}, "run_times": {"this_property": ["Our DFT code, r²SCAN+U single point with electric field gradients (72 atoms, 60 k-points, spin-polarised): 4.1 min on 16 vCPUs (AMD EPYC).", "Our DFT code, r²SCAN+U single point (72 atoms, 60 k-points, spin-polarised): 5.5 min on 16 vCPUs (AMD EPYC).", "Together these used 2.5 vCPU-hours."]}}